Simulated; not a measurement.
{"series": "The hop of an interstitial Pd in crystals with a gap, at the charge 0", "what_changes": "the host", "about": "These values are gathered from the members' own records, and the series may have further members that aren't given here. A pair of members is compared in the methods that have both. The methods disagree on it if two put it in opposite orders, each by more than any stated margin, and it's otherwise too close to tell if one is within that margin. Signs are counted likewise. A percentage is null where the mean size is within the margin. Agreement between methods doesn't show that they're right.", "quantities": [{"quantity": "the migration volume, in Å³", "methods_and_checks": ["Plane-wave PAW DFT, from supercells' stresses, with each method on its own lattice. This kind missed its check against measurements. The main methods missed five measured migration volumes, all small, by 93% of their mean size on average. Only one was in a host with a gap, germanium, where r²SCAN has the right sign but over twice the size. No saddle's anisotropy was checked. A migration volume can depend on the supercell's size, mostly in oxides and Ge. In r²SCAN a larger supercell changed 13 of 77 migration volumes by over 10% and 0.5 Å³, with a median of 19% among those. Ten of them were among the 32 in oxides, and two among the five in Ge."], "members": [{"member": "3C-SiC", "PBEsol": 2.3}, {"member": "4H-SiC", "HSE06": 2.8, "PBEsol": 2.6}, {"member": "In0.5Ga0.5As ordered in (001) planes", "r²SCAN": 4.4, "HSE06": 4.4}, {"member": "SiGe ordered as zinc blende"}, {"member": "bixbyite Sc2O3"}, {"member": "bixbyite Y2O3"}, {"member": "cuprite Cu2O", "note": "The atom that moves most is Cu. In its lowest form the added Pd has taken a site of Cu, and the atom between the sites is the Cu that it ousted."}, {"member": "diamond", "note": "In its lowest form the added Pd has taken a site of C, and the lattice nearby has made room for the C that it ousted.", "r²SCAN": 0.1, "HSE06": 0.1}, {"member": "germanium"}, {"member": "hexagonal La2O3"}, {"member": "monoclinic HfO2"}, {"member": "monoclinic ZrO2"}, {"member": "orthorhombic Si2N2O"}, {"member": "polar Hf0.5Zr0.5O2 with its cations ordered"}, {"member": "polar orthorhombic HfO2"}, {"member": "quartz-type GeO2"}, {"member": "rhombohedral LaAlO3", "note": "This volume depends on the supercell, as a larger one changed it by -0.6 Å³ in r²SCAN, or 5% of the host's volume per atom."}, {"member": "rock-salt MgO"}, {"member": "rutile GeO2"}, {"member": "silicon", "r²SCAN": 5.3, "HSE06": 4.8, "PBEsol": 5.2}, {"member": "wurtzite AlN", "r²SCAN": 3.2}, {"member": "wurtzite BeO"}, {"member": "wurtzite GaN", "note": "The atom that moves most is N."}, {"member": "wurtzite ZnO"}, {"member": "zinc-blende BAs", "HSE06": -0.7}, {"member": "zinc-blende BN", "note": "The atom that moves most is B. In its lowest form the added Pd has taken a site of N, and the lattice nearby has made room for the N that it ousted.", "r²SCAN": -0.7, "HSE06": 0.0}, {"member": "zinc-blende CdTe", "PBEsol": -5.2}, {"member": "zinc-blende GaAs", "HSE06": -4.8}, {"member": "zinc-blende GaP"}, {"member": "zinc-blende GaSb", "r²SCAN": -3.5, "PBEsol": -4.4}, {"member": "zinc-blende InP", "PBEsol": 1.8}, {"member": "zinc-blende ZnS", "PBEsol": 4.4}, {"member": "zircon-type HfSiO4"}, {"member": "zircon-type ZrSiO4"}, {"member": "α-Al2O3"}, {"member": "α-quartz"}, {"member": "β-Ga2O3"}, {"member": "β-Si3N4", "r²SCAN": 0.1, "HSE06": 0.1, "PBEsol": 0.1}, {"member": "θ-Al2O3", "r²SCAN": -1.2, "HSE06": -1.2}]}]}